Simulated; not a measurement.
{"material": "amorphous SiO₂/largely crystalline HfO₂ with an oxide layer of 75% Hg and 25% Ta", "family": "dipole layers between amorphous silica and largely crystalline hafnia", "design": {"dopant": "Hg", "codopant": "Ta", "share": 25}, "added_cations_1e14_per_cm2": {"Hg": 5.44, "Ta": 1.81}, "method": "Learned potentials made this structure. NEP89 quenched the two films, and PET-MAD relaxed them, and then, with every mass set to 25 u, melted the middle of the stack at 5000 K, held it at 3200 K for 4.5 ps, cooled it to 1400 K in 9 ps and then to 100 K, and relaxed it. r²SCAN at 500 eV (PAW, Γ point, dipole correction) then relaxed it for up to 12 steps, towards 0.12 eV/Å. Atoms tagged 0 stayed where the potentials put them, and those tagged 2 moved as one body. The undoped stacks' and crystalline oxides' values were calculated beforehand in the DFT code, with the same PAW files. A threshold shift is the vacuum step of a blank, which is the same stack with a layer of HfO₂, less this stack's.", "check_against_measurements": "This method missed its check: for six elements, differences between mean shifts were 0.32 V off, where 0.25 was allowed and predicting no change gives 0.44. That supports a large change's direction, and not its size. The other quantities are unchecked. No measured shift was compared for Hg.", "limits": "There is no silicon channel, gate metal or fixed charge, and the layer was put at the interface by hand. The potentials have no explicit long-range electrostatics. PET-MAD's energies favour large dipoles more than r²SCAN's do, so it probably exaggerates differences between layers. The slab's free faces can set its gap. The melt's height is fixed by an assumed volume for each oxide, which the added thickness mostly repeats.", "note": "This is one small glass. Its step scatters from glass to glass by 0.6 to 1.2 V, depending on the layer, so only the mean of many is a prediction. A state's shares are as the DFT code divides it among the atoms, and another division would give other shares.", "zero_of_the_shifts": "The blank only adds HfO₂ to HfO₂, which should shift nothing, yet its vacuum step lies 0.26 ± 0.05 V from that of the stack with no layer, for an unknown cause. So the zero of these shifts is unsure by about that much, and those from the blank were mostly more negative than the measured ones.", "r2SCAN": {"vacuum_step_hafnia_less_silica_eV": -0.808, "slab_gap_eV": 2.286, "highest_filled_state_shares": {"O": 0.9, "Si": 0.0, "Hf": 0.04, "Hg": 0.06, "Ta": 0.0}, "lowest_empty_state_shares": {"O": 0.5, "Si": 0.02, "Hf": 0.03, "Hg": 0.45, "Ta": 0.0}, "threshold_shift_V": -0.459, "largest_force_left_eV_per_angstrom": 0.152, "dopants": {"Hg": {"effective_coordination_number": 2.56, "oxygen_bond_angstrom": 2.105, "share_of_its_oxygens_on_Si": 0.42, "share_of_its_oxygens_on_Hf": 0.75}, "Ta": {"effective_coordination_number": 5.3, "oxygen_bond_angstrom": 1.974, "share_of_its_oxygens_on_Si": 0.1, "share_of_its_oxygens_on_Hf": 0.9}}, "Si_O_Si_bridges": 44, "oxygens_on_one_Si": 8, "O_O_bonds": 0}, "structure_from_the_learned_potentials": {"cell_angstrom": [10.5, 10.5, 29.0], "elements": "O O Si O O O O O O Si Si O Si Si Si O O O Si O O O Si O O O Si Si O O Si O O O Si O Si O O Si O O O O O Si O Si O Si Si O O Si Si Si O O O O O Si O O O O Si Si O O O O Hf O O Hf Hf O O Hf O O O Hf O O O O O O O O O Hf O O O Hf Hf O O Hf O Hf O O Hf O Hf O Hf O O O Hf O Hf Hf O O O O O Hf Hf O Hf Hf Hf Hf O O O O O O Hf O O O O Hf O O O Hg O O O Hg O Ta Hg O Hg Hg O Ta O O Hg O O", "tags": "0111101110000010111110111110000101101110001000100110001101101110110101012112212111112221121122221122211112222121211112222211211211111122112222221111111111111111111", "positions_angstrom": [[4.499, 5.243, 7.973], [2.409, 5.718, 10.086], [5.374, 4.21, 11.701], [3.478, 7.778, 17.971], [4.49, 3.273, 12.729], [5.368, 9.921, 7.803], [6.369, 8.713, 10.627], [9.928, 10.388, 9.897], [10.325, 5.269, 10.378], [0.792, 3.009, 8.624], [7.914, 2.068, 6.349], [8.447, 5.785, 8.482], [2.76, 0.124, 5.609], [0.438, 2.083, 5.839], [9.178, 6.311, 9.84], [2.792, 8.955, 5.195], [1.741, 3.807, 11.787], [9.925, 7.76, 9.671], [1.264, 5.235, 11.161], [7.986, 6.553, 10.936], [1.005, 8.909, 11.529], [0.823, 3.657, 5.454], [4.748, 8.424, 10.575], [6.115, 1.186, 9.773], [8.825, 8.87, 11.784], [8.296, 1.374, 11.268], [1.853, 2.292, 11.227], [3.788, 9.513, 7.996], [1.086, 4.467, 7.905], [6.609, 2.054, 5.344], [2.963, 7.455, 6.026], [4.656, 6.954, 9.933], [4.731, 3.863, 5.719], [5.451, 5.56, 12.535], [3.968, 5.569, 9.503], [4.02, 1.155, 5.19], [0.454, 6.023, 14.118], [5.718, 1.066, 12.272], [6.536, 1.102, 15.803], [8.201, 5.135, 7.026], [9.337, 1.757, 5.596], [6.716, 5.608, 6.456], [0.45, 1.554, 11.587], [8.079, 3.522, 7.053], [2.84, 0.066, 7.228], [6.01, 0.874, 8.219], [4.569, 4.313, 10.309], [5.057, 2.26, 5.877], [9.622, 5.495, 6.255], [9.728, 1.38, 10.516], [6.727, 1.724, 11.168], [3.342, 8.028, 7.503], [1.396, 0.926, 5.149], [5.08, 5.308, 6.444], [5.277, 8.272, 13.524], [7.473, 7.962, 11.584], [7.493, 1.018, 7.54], [2.001, 2.547, 9.612], [3.032, 1.379, 11.867], [1.676, 6.366, 6.043], [4.31, 8.468, 12.17], [4.313, 1.668, 12.874], [9.912, 2.631, 9.465], [4.261, 6.503, 5.646], [3.803, 9.401, 9.659], [0.97, 6.01, 12.57], [0.707, 5.04, 6.392], [10.116, 8.998, 10.736], [0.707, 1.94, 7.421], [6.696, 3.34, 11.341], [5.08, 1.998, 7.49], [3.955, 1.337, 14.38], [9.089, 4.743, 22.312], [3.375, 3.88, 17.708], [5.65, 9.328, 17.192], [3.837, 2.156, 23.418], [7.337, 2.157, 23.42], [0.643, 3.711, 18.308], [5.586, 6.106, 23.793], [9.946, 8.957, 18.685], [2.014, 10.17, 20.18], [0.869, 8.804, 17.125], [0.163, 0.533, 18.043], [3.702, 0.54, 19.502], [0.333, 8.88, 22.036], [9.09, 3.301, 23.842], [3.837, 8.879, 22.033], [9.326, 5.617, 18.009], [9.465, 10.163, 20.192], [3.841, 6.157, 21.834], [5.494, 10.082, 20.132], [3.294, 0.445, 17.489], [7.331, 8.878, 22.035], [9.082, 9.992, 22.32], [7.335, 6.159, 21.834], [9.083, 0.857, 23.792], [2.103, 4.958, 20.17], [0.499, 1.32, 19.845], [5.585, 9.995, 22.322], [7.342, 3.629, 22.026], [2.086, 3.298, 23.836], [6.788, 9.129, 18.774], [9.232, 2.32, 19.825], [7.334, 5.951, 19.427], [6.87, 5.802, 17.298], [0.338, 6.16, 21.833], [5.59, 4.745, 22.311], [5.586, 0.86, 23.799], [0.334, 7.402, 23.422], [5.929, 7.39, 19.346], [3.836, 7.403, 23.422], [4.488, 7.379, 14.623], [9.081, 8.547, 23.847], [1.335, 5.973, 17.588], [2.219, 7.486, 16.468], [1.206, 7.325, 14.699], [7.094, 1.986, 19.94], [0.336, 2.156, 23.416], [2.085, 6.103, 23.789], [3.84, 3.627, 22.024], [2.085, 0.857, 23.789], [0.333, 0.908, 21.833], [1.601, 2.32, 16.114], [3.791, 3.753, 19.594], [7.332, 7.403, 23.424], [5.056, 2.16, 19.642], [1.417, 0.324, 16.442], [2.085, 9.99, 22.317], [4.824, 0.142, 15.806], [9.103, 3.612, 18.206], [9.243, 5.041, 20.248], [8.92, 2.575, 16.602], [2.412, 2.165, 19.801], [7.366, 0.774, 18.47], [3.843, 0.908, 21.835], [2.085, 8.546, 23.845], [8.264, 0.731, 16.545], [7.26, 3.749, 19.003], [7.333, 0.909, 21.836], [0.338, 3.628, 22.022], [5.582, 8.55, 23.851], [2.089, 4.742, 22.311], [9.086, 6.105, 23.791], [5.588, 3.303, 23.837], [0.582, 4.727, 15.067], [8.204, 6.09, 15.816], [2.954, 5.487, 15.802], [8.451, 9.292, 17.316], [8.35, 7.773, 19.323], [4.033, 5.166, 14.088], [9.346, 6.597, 14.179], [1.771, 4.115, 16.674], [3.715, 7.154, 19.921], [9.969, 0.114, 15.332], [1.964, 9.334, 13.271], [5.232, 7.014, 16.716], [2.626, 9.563, 15.281], [0.425, 5.726, 19.398], [5.391, 4.889, 20.21], [6.781, 7.803, 13.044], [9.568, 8.739, 14.611], [0.607, 7.52, 19.542], [5.514, 9.64, 14.287]]}, "structure_after_r2SCAN": {"cell_angstrom": [10.5, 10.5, 29.0], "elements": "O O Si O O O O O O Si Si O Si Si Si O O O Si O O O Si O O O Si Si O O Si O O O Si O Si O O Si O O O O O Si O Si O Si Si O O Si Si Si O O O O O Si O O O O Si Si O O O O Hf O O Hf Hf O O Hf O O O Hf O O O O O O O O O Hf O O O Hf Hf O O Hf O Hf O O Hf O Hf O Hf O O O Hf O Hf Hf O O O O O Hf Hf O Hf Hf Hf Hf O O O O O O Hf O O O O Hf O O O Hg O O O Hg O Ta Hg O Hg Hg O Ta O O Hg O O", "tags": "0111101110000010111110111110000101101110001000100110001101101110110101012112212111112221121122221122211112222121211112222211211211111122112222221111111111111111111", "positions_angstrom": [[4.499, 5.243, 7.973], [2.483, 5.809, 9.965], [5.627, 4.345, 11.667], [3.918, 8.442, 17.504], [4.594, 3.562, 12.664], [5.368, 9.921, 7.803], [6.453, 8.882, 10.52], [9.92, 10.572, 9.701], [10.377, 5.523, 10.343], [0.792, 3.009, 8.624], [7.914, 2.068, 6.349], [8.447, 5.785, 8.482], [2.76, 0.124, 5.609], [0.438, 2.083, 5.839], [9.18, 6.458, 9.755], [2.792, 8.955, 5.195], [1.622, 3.99, 11.718], [9.822, 7.917, 9.396], [1.332, 5.452, 11.068], [8.022, 6.724, 10.871], [1.081, 8.998, 11.064], [0.823, 3.657, 5.454], [4.837, 8.602, 10.523], [6.113, 1.182, 9.762], [8.918, 9.044, 11.594], [8.299, 1.376, 11.253], [1.798, 2.461, 11.248], [3.788, 9.513, 7.996], [1.086, 4.467, 7.905], [6.609, 2.054, 5.344], [2.963, 7.455, 6.026], [4.713, 7.12, 9.909], [4.731, 3.863, 5.719], [6.108, 5.58, 12.556], [4.05, 5.717, 9.478], [4.02, 1.155, 5.19], [0.632, 6.488, 13.892], [5.66, 1.296, 12.2], [7.213, 1.715, 15.295], [8.201, 5.135, 7.026], [9.337, 1.757, 5.596], [6.716, 5.608, 6.456], [0.432, 1.628, 11.564], [8.079, 3.522, 7.053], [2.84, 0.066, 7.228], [6.01, 0.874, 8.219], [4.737, 4.585, 10.364], [5.057, 2.26, 5.877], [9.622, 5.495, 6.255], [9.713, 1.477, 10.48], [6.748, 1.79, 11.11], [3.342, 8.028, 7.503], [1.396, 0.926, 5.149], [5.08, 5.308, 6.444], [5.428, 8.779, 13.457], [7.553, 8.147, 11.503], [7.493, 1.018, 7.54], [1.999, 2.582, 9.625], [2.99, 1.659, 11.996], [1.676, 6.366, 6.043], [4.44, 8.787, 12.108], [4.345, 1.988, 12.879], [9.903, 2.758, 9.472], [4.261, 6.503, 5.646], [3.796, 9.511, 9.647], [1.271, 6.368, 12.4], [0.707, 5.04, 6.392], [10.116, 9.137, 10.446], [0.707, 1.94, 7.421], [6.831, 3.4, 11.17], [5.08, 1.998, 7.49], [4.156, 1.702, 14.432], [9.6, 5.522, 21.865], [3.868, 4.632, 17.252], [6.299, 9.895, 16.896], [4.348, 2.935, 22.97], [7.848, 2.936, 22.972], [1.111, 4.316, 17.998], [6.097, 6.884, 23.345], [10.592, 9.72, 18.277], [2.506, 10.943, 19.727], [1.541, 9.552, 16.783], [0.714, 1.282, 17.584], [4.233, 1.299, 19.107], [0.844, 9.658, 21.589], [9.601, 4.079, 23.394], [4.348, 9.657, 21.586], [9.84, 6.354, 17.566], [9.894, 10.9, 19.735], [4.352, 6.936, 21.386], [6.061, 10.908, 19.716], [3.905, 1.041, 17.088], [7.842, 9.656, 21.587], [9.592, 10.77, 21.872], [7.846, 6.937, 21.386], [9.593, 1.636, 23.344], [2.626, 5.711, 19.732], [1.013, 2.162, 19.357], [6.096, 10.774, 21.875], [7.852, 4.407, 21.578], [2.597, 4.077, 23.388], [7.462, 9.879, 18.469], [9.705, 3.056, 19.41], [7.873, 6.706, 19.095], [7.316, 6.399, 16.966], [0.848, 6.938, 21.385], [6.1, 5.524, 21.863], [6.096, 1.639, 23.351], [0.845, 8.181, 22.975], [6.494, 8.2, 19.099], [4.346, 8.182, 22.975], [4.578, 8.068, 14.624], [9.592, 9.325, 23.399], [1.84, 6.633, 17.188], [2.741, 8.143, 15.869], [1.284, 7.823, 14.513], [7.6, 2.695, 19.494], [0.846, 2.934, 22.969], [2.596, 6.882, 23.341], [4.35, 4.406, 21.576], [2.596, 1.635, 23.342], [0.844, 1.687, 21.385], [2.07, 2.968, 15.744], [4.31, 4.52, 19.132], [7.842, 8.181, 22.976], [5.563, 2.928, 19.154], [2.064, 0.935, 15.952], [2.596, 10.769, 21.87], [5.575, 0.744, 15.627], [9.564, 4.386, 17.8], [9.761, 5.79, 19.815], [9.401, 3.36, 16.188], [2.956, 2.924, 19.352], [7.882, 1.519, 17.994], [4.354, 1.687, 21.388], [2.596, 9.325, 23.398], [8.943, 1.473, 16.144], [7.754, 4.491, 18.634], [7.843, 1.687, 21.388], [0.848, 4.407, 21.574], [6.093, 9.328, 23.404], [2.6, 5.521, 21.863], [9.596, 6.884, 23.343], [6.099, 4.081, 23.39], [0.745, 5.246, 14.895], [8.474, 6.692, 15.384], [3.192, 6.046, 15.235], [9.079, 10.014, 16.936], [8.946, 8.467, 18.903], [4.716, 5.697, 14.011], [9.559, 7.109, 13.746], [2.157, 4.733, 16.311], [4.174, 7.978, 19.523], [10.514, 0.773, 14.924], [1.999, 9.654, 12.728], [5.579, 7.421, 16.816], [2.725, 10.007, 14.627], [0.954, 6.48, 18.942], [5.888, 5.675, 19.763], [6.83, 8.064, 12.96], [9.961, 9.339, 14.378], [1.188, 8.259, 19.142], [5.92, 10.144, 14.073]]}, "run_times": ["melt and quench of 2 cells with the learned potential PET-MAD, 64 runs (163 atoms): 2,090 to 4,747 s each on 4 vCPUs (AMD EPYC, Intel Xeon).", "r²SCAN relaxation, 121 runs (163 atoms): 178 to 1,068 s each on 16 vCPUs (AMD EPYC, Intel Xeon).", "HSE06 single point, 3 runs (163 atoms): 569 to 988 s each on 16 vCPUs (AMD EPYC, Intel Xeon)."]}